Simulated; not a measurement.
{"formula": "Tl6PaCl12", "space_group": "R-3", "property": "plasma frequency and Fermi velocity", "method": {"name": "r²SCAN+rVV10", "program": "The DFT code and BoltzTraP2 26.3.1", "known_error": "In our tests on 28 metals, its plasma frequencies missed the measured ones by 13% in the median and were mostly too high, most of all in the magnets Fe and FeSn, at 1.7 and 2.6 times the measured."}, "notes": ["BoltzTraP2 interpolated the bands from 188 irreducible k-points. The sums over the Fermi surface are at 300 K, without spin–orbit coupling. The plasma frequency is Drude's, unscreened. All electrons are taken to have one mean free path λ, which isn't calculated. Correlations that make electrons heavier are left out.", "In reality an actinide's 5f bands are much changed by spin–orbit coupling and by correlation, which are left out, so these figures are only a rough guide wherever those bands reach the Fermi level.", "These are the figures of the magnetic order that is given, and can change much with that order.", "The remaining notes are on the crystal's structure and ground state.", "Few compounds of Pa have been made, so a missing competing phase is likelier than usual.", "Without a U, r²SCAN+rVV10 can turn an insulating oxide or halide with moments into a metal.", "r²SCAN+rVV10 can give a metal moments that are too large, or that the real one lacks, and can choose the wrong order."], "caution": "The crystal's structure or ground state is in some doubt; see the notes after the results.", "structure": {"cell": {"a": 13.207, "c": 12.171}, "sites": [["Tl", "18f", 0.0375, 0.2605, 0.6203], ["Pa", "3a", 0, 0, 0], ["Cl", "18f", 0.0333, 0.2066, 0.3791], ["Cl", "18f", 0.0676, 0.1826, 0.8816]], "relaxed_in": "r²SCAN+rVV10", "starting_structure": "a calculated one from the Alexandria database"}, "values": {"plasma_frequency_eV": 0.62, "rms_fermi_velocity_1e5_m_per_s": 0.87, "resistivity_times_mean_free_path_1e-16_ohm_m2": 120, "lowest_plasma_frequency_eV": 0.2, "highest_plasma_frequency_eV": 0.74, "resistivity_times_mean_free_path_along_best_axis_1e-16_ohm_m2": 84.3, "resistivity_times_mean_free_path_along_worst_axis_1e-16_ohm_m2": 785, "spin_polarisation_of_current_percent": -95}, "ground_state": {"method": "r²SCAN+rVV10", "program": "dft", "energy_above_hull_meV_per_atom": 89, "magnetic_order": "ferromagnetic", "kind_of_order_is_decided_in_this_method": false}, "notes_on_the_results": {"notes": ["The plasma frequency is 0.74 eV in the ab plane and 0.20 along c, with a root mean square of 0.62.", "The resistivity times λ is 84.3 × 10⁻¹⁶ Ω m² in the ab plane and 785 along c, with a harmonic mean of 120.", "The mean plasma frequency is 0.09 eV for the majority spin and 0.61 eV for the minority spin, which add in squares. In these sums the two spins have 0.03 and 0.60 states per eV and atom, with root-mean-square velocities of 0.59 and 0.88 × 10⁵ m/s. With one relaxation time, the current's spin polarisation is 95%, in favour of the minority spin.", "The remaining notes are on the crystal's structure and ground state.", "The magnetic order is undecided, since the lowest states are too close to rank with confidence.", "The ground state's Fermi level lies less than 0.1 eV below a gap of about 1.1 eV, with 1 hole between them for every 19 atoms."]}, "run_times": {"this_property": ["r²SCAN+rVV10 single point with band energies, 5 runs (19 atoms, 160 k-points, spin-polarised): from 41 s (bands at 30 k-points) to 3.0 min (bands at 320 k-points) on 16 vCPUs (Intel Xeon), summing to 7.8 min.", "BoltzTraP2, band interpolation and Boltzmann transport, 3 runs (19 atoms, 10 bands): from 2 s (30 irreducible k-points) to 2 s (188 irreducible k-points) on 4 vCPUs (AMD EPYC), summing to 6 s.", "Together these used 2.1 vCPU-hours."]}}